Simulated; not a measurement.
{"formula": "Cs2PbYbCl6", "space_group": "Fm-3m", "property": "a calculation that gave no result", "of": {"calculation": "an absorption spectrum with spin–orbit coupling", "settings": {"gap": "HSE06", "wavelength": 589, "thickness": 500}}, "method": {"name": "an absorption spectrum with spin–orbit coupling, for the crystal as relaxed in r²SCAN+rVV10", "program": "dft"}, "notes": ["The remaining notes are on the crystal's structure and ground state.", "r²SCAN binds trivalent Yb too weakly, by about 0.6 eV for each Yb atom beyond its usual error, and divalent YbCl₂ by 0.4, in our tests against measurement. It also puts Yb's filled 4f levels too high, which narrows the gap of a compound of divalent Yb or closes it.", "The ground state's two gaps alone don't show whether spin–orbit coupling has inverted the bands.", "Without spin–orbit coupling, the gap in r²SCAN+rVV10 of a compound of Pb, Bi or Po can be far wider than the real one, as it is in PbTe and Bi₂Te₃.", "With spin–orbit coupling a gap in r²SCAN+rVV10 is usually too narrow, unless the bands are inverted, so it needn't be nearer the real one than the gap without."], "structure": {"cell": {"a": 11.003}, "sites": [["Cs", "8c", 0.25, 0.25, 0.25], ["Pb", "4a", 0, 0, 0], ["Yb", "4b", 0.5, 0.5, 0.5], ["Cl", "24e", 0.2576, 0, 0]], "relaxed_in": "r²SCAN+rVV10", "starting_structure": "a calculated one from the Open Quantum Materials Database"}, "ground_state": {"method": "r²SCAN+rVV10", "program": "dft", "energy_above_hull_meV_per_atom": 26, "magnetic_order": "none"}, "notes_on_the_results": {"notes": ["It stopped with an error."]}, "run_times": {"this_calculation": ["r²SCAN single point, 2 runs (10 atoms): 8 s (3×3×3 k-mesh) and 9 s (5×5×5 k-mesh) on 4 vCPUs (Intel Xeon).", "r²SCAN single point with band energies, 2 runs (10 atoms, 4×4×4 k-mesh): 13 s (bands at 15 k-points) and 15 s (bands at 33 k-points) on 4 vCPUs (Intel Xeon).", "r²SCAN+SOC single point with band energies (10 atoms, 4×4×4 k-mesh, with a search for the band edges over many further k-points): 10 s on 16 vCPUs (Intel Xeon).", "r²SCAN+SOC ground state and band symmetries (10 atoms, 4×4×4 k-mesh): 37 s on 16 vCPUs (Intel Xeon).", "r²SCAN single point with independent-particle optics (10 atoms, 5×5×5 k-mesh, 25×25×25 k-mesh for the optics, 112 bands): 75 s on 16 vCPUs (Intel Xeon).", "r²SCAN+SOC single point with independent-particle optics, stopped by an error, 3 runs (10 atoms, 5×5×5 k-mesh, 25×25×25 k-mesh for the optics, 126 empty bands): 9.2 to 11 min each on 32 vCPUs (AMD EPYC), summing to 30 min.", "Together these used 17 vCPU-hours."]}}